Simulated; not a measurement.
{"formula": "LiV2O5", "space_group": "Pmn2_1", "property": "Bader charges", "method": {"name": "r²SCAN+U (U = 1 eV on V), with Bader's analysis of the density", "program": "our DFT code", "known_error": "In our tests on over 100 crystals, our DFT code's and VASP's mean charges of an element differed by 0.01 e in the median, and by about 0.3 e at most, in perchlorates, where our DFT code's match a calculation with all the electrons."}, "notes": ["Sites are numbered by element in the order of the structure's list, and are given only where an element's atoms differ by 0.05 e or more.", "A Bader charge is not an oxidation state: in a salt it's usually smaller, and in an alloy it also counts how the atoms share the space.", "Our own script averages the atoms' charges, and gives any maximum of the density on a bond between two like atoms of a non-metal or metalloid to those atoms.", "The remaining notes are on the crystal's structure and ground state.", "r²SCAN+U can choose the wrong magnetic order, or give one to a crystal that really has none.", "A U can give moments to a compound with one d electron that really has none, as it does the metal SrVO₃, and VO₂, whose ions really pair."], "caution": "The crystal's structure or ground state is in some doubt; see the notes after the results.", "structure": {"cell": {"a": 3.522, "b": 4.712, "c": 11.373}, "sites": [["Li", "2a", 0, 0.1918, 0], ["V", "2a", 0, 0.3599, 0.4009], ["V", "2a", 0, 0.416, 0.7009], ["O", "2a", 0, 0.0205, 0.4277], ["O", "2a", 0, 0.0791, 0.6944], ["O", "2a", 0, 0.4593, 0.2311], ["O", "2a", 0, 0.4949, 0.8761], ["O", "2a", 0, 0.5257, 0.5536]], "relaxed_in": "r²SCAN+U (U = 1 eV on V)", "starting_structure": "a calculated one from the Materials Project"}, "values": {"mean_charges_e": {"Li": 0.93, "V": 2.23, "O": -1.08}, "charges_of_unlike_sites_e": {"V1": 2.15, "V2": 2.3, "O1": -1.02, "O2": -0.82, "O3": -1.16, "O4": -1.24, "O5": -1.13}, "mean_basin_volumes_Å3": {"Li": 3.8, "V": 7.3, "O": 15.2}}, "ground_state": {"method": "r²SCAN+U", "program": "our DFT code", "energy_above_hull_meV_per_atom": 52, "magnetic_order": "antiferromagnetic"}, "notes_on_the_results": {"notes": ["The remaining notes are on the crystal's structure and ground state.", "The crystal lies 52 meV per atom above another structure of this formula, one from the Materials Project in space group Pnma."]}, "run_times": {"this_property": ["Our DFT code, r²SCAN+U single point with Bader charges (32 atoms, 96 k-points, spin-polarised): 96 s on 16 vCPUs (AMD EPYC)."]}}